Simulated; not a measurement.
{"formula": "TlPbI3", "space_group": "Cmcm", "property": "an insulator's quasiparticle gap, as photoemission measures it", "method": {"name": "G₀W₀, starting from the crystal as relaxed in r²SCAN+rVV10", "program": "dft", "settings": {"start": "HSE06"}, "as_run": ["G₀W₀ from HSE06, by the DFT code, on the structure that r²SCAN+rVV10 relaxed in the DFT code, with the screening's full dependence on frequency and without spin–orbit coupling or phonons."], "by_quantity": ["band gap, least direct gap: G₀W₀ from HSE06"], "in_general": "One step of many-body perturbation theory corrects a starting functional's band edges for screened exchange and correlation. Excitons, phonons and spin–orbit coupling, which usually lower absorption edges, are left out. Started from r²SCAN it averaged 0.1 eV above 24 simple solids' measured gaps, and started from HSE06 0.3, scattering by 0.2. From r²SCAN, shallow filled d levels left gaps too narrow, by 1.4 eV in CuCl and 0.5 in ZnO, probably partly because our basis is incomplete. The DFT code calculates the quasiparticle levels. Our own scripts extrapolate them in plane waves and k-points, interpolate the corrections onto the crystal's denser bands, and for heavy atoms may estimate spin–orbit coupling from its effect in r²SCAN."}, "notes": ["G₀W₀ from HSE06, by the DFT code, on the structure that r²SCAN+rVV10 relaxed in the DFT code, with the screening's full dependence on frequency and without spin–orbit coupling or phonons."], "values": {"band_gap_by_G₀W₀_from_HSE06_in_eV": 3.44, "least_direct_gap_by_G₀W₀_from_HSE06_in_eV": 3.44, "excess_of_the_least_direct_gap_over_the_band_gap_by_G₀W₀_from_HSE06_in_eV": 0}, "structure": {"cell": {"a": 4.617, "b": 14.915, "c": 11.796}, "sites": [["Tl", "4c", 0, 0.2473, 0.25], ["Pb", "4a", 0, 0, 0], ["I", "4c", 0, 0.919, 0.25], ["I", "8f", 0, 0.356, 0.5583]], "relaxed_in": "r²SCAN+rVV10", "starting_structure": "a measured one from the Crystallography Open Database"}, "notes_on_the_results": {"notes": ["Band gap by G₀W₀: 3.44 eV, direct, at the zone-boundary point k = (0, 1, 0). Other k-points, in another valley or along a flat band, lie so near an edge in energy that whether the gap is direct is too close to tell. Taken at face value, the valence band is 0.03 eV lower at a point near k = (0.17, 0, 0) than at the zone-boundary point k = (0, 1, 0). Here k is in the reciprocal axes of the conventional cell.", "In HSE06, G₀W₀'s two edge states lie 2.80 eV apart. With bare exact exchange in place of HSE06's exchange and correlation they would lie 7.9 eV apart, so screening takes back 4.5 eV. The quasiparticles' weights Z are 0.79 at the top and 0.81 at the bottom.", "Convergence: 12 k-points, with the screening and the empty bands cut off at 100 eV, give an unconverged 3.29 eV. Extrapolating the mesh, from 6 and 12 points, changes that by +0.02 eV. Extrapolating the basis, by runs with harder PAW files and cutoffs of up to 260 eV on a coarser mesh, from r²SCAN, and by a remainder that is fitted to higher cutoffs in small cells, changes it by +0.14 eV. The numerical error is about ±0.06 eV, mostly from the basis.", "Spin–orbit coupling narrows r²SCAN's gap by 0.81 eV."], "on_the_method": {"caveats": ["The numerical error is about ±0.06 eV, mostly from the basis."], "uncertainty_of_the_calculation": {"band gap": "0.06 eV"}}}, "run_times": {"this_calculation": ["G₀W₀@HSE06 quasiparticle energies with their ground state (10 atoms, 6 k-points, 1,000 bands, 100 eV screening cutoff): 3.3 min on 4 vCPUs (AMD EPYC).", "G₀W₀@HSE06 quasiparticle energies with their ground state (10 atoms, 12 k-points, 1,000 bands, 100 eV screening cutoff): 46 s on 16 vCPUs (Intel Xeon).", "G₀W₀@r²SCAN quasiparticle energies with their ground state, 2 runs (10 atoms, 4 k-points): 56 s (1,000 bands, 100 eV screening cutoff) and 92 s (1,086 bands, 105 eV screening cutoff) on 4 vCPUs (AMD EPYC).", "G₀W₀@r²SCAN quasiparticle energies with their ground state (10 atoms, 4 k-points, 2,049 bands, 165 eV screening cutoff): 51 s on 16 vCPUs (AMD EPYC).", "G₀W₀@r²SCAN quasiparticle energies with their ground state (10 atoms, 4 k-points, 3,960 bands, 260 eV screening cutoff): 91 s on 60 vCPUs (AMD EPYC).", "r²SCAN+rVV10 single point with band energies (10 atoms, 24 k-points, bands at 4 k-points): 19 s on 4 vCPUs (AMD EPYC).", "r²SCAN single point, 2 runs (10 atoms): 16 s (24 k-points) and 33 s (96 k-points) on 4 vCPUs (AMD EPYC).", "r²SCAN single point with band energies, 2 runs (10 atoms, 24 k-points): 17 s (bands at 4 k-points) and 40 s (bands at 49 k-points) on 4 vCPUs (AMD EPYC).", "r²SCAN+SOC single point with band energies (10 atoms, 24 k-points, with a search for the band edges over many further k-points): 29 s on 16 vCPUs (AMD EPYC).", "Together these used 2.6 vCPU-hours."]}}